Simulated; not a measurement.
{"formula": "Ca3Mg2Cu2As4", "space_group": "P-3m1", "property": "effective masses", "method": {"name": "r²SCAN without spin–orbit coupling or phonons, as the bare bands' conductivity masses, averaged over each edge's carriers at 300 K", "program": "The DFT code and BoltzTraP2 26.3.1", "known_error": "In our tests against HSE06 with spin–orbit coupling, r²SCAN's mean masses were 8% off for the electrons of 12 semiconductors and 13% off for the holes of nine, which were mostly too light."}, "notes": ["A carrier's mass is the harmonic mean over directions.", "The distance to the next band is the least at one k-point, among the states within 0.1 eV of the edge.", "Spin–orbit coupling splits a degenerate valence top, and can make the holes' density-of-states mass lighter."], "values": {"electron_mass_mₑ": 0.5, "electron_masses_by_direction_mₑ": {"in the ab plane": 0.36, "along c": 2.6}, "electron_density_of_states_mass_mₑ": 1.7, "effective_density_of_conduction_states_at_300_K_per_cm3": 5.5e+19, "conduction_bottom_at": "M", "distance_to_the_next_conduction_band_eV": 0.05, "hole_mass_mₑ": 0.28, "hole_masses_by_direction_mₑ": {"in the ab plane": 0.19, "along c": 13}, "hole_density_of_states_mass_mₑ": 0.78, "effective_density_of_valence_states_at_300_K_per_cm3": 1.7e+19, "valence_top_at": "Γ", "distance_to_the_next_valence_band_eV": 0.0}, "structure": {"cell": {"a": 4.235, "c": 15.069}, "sites": [["Ca", "1a", 0, 0, 0], ["Ca", "2c", 0, 0, 0.2604], ["Mg", "2d", "1/3", "2/3", 0.4369], ["Cu", "2d", "1/3", "2/3", 0.8689], ["As", "2d", "1/3", "2/3", 0.1302], ["As", "2d", "1/3", "2/3", 0.6195]], "relaxed_in": "r²SCAN", "starting_structure": "a calculated one, made by putting other elements into a structure from the Materials Project or the Crystallography Open Database and relaxing it with the learned potential PET-OMat"}, "ground_state": {"method": "r²SCAN", "program": "dft", "energy_above_hull_meV_per_atom": 10, "magnetic_order": "none"}, "notes_on_the_results": {"notes": ["Two bands meet at the valence top.", "The remaining notes are on the crystal's structure and ground state.", "At its size, the gap in r²SCAN is typically 20 to 40% too narrow, by our tests, and can be under half the real one."]}, "run_times": {"this_property": ["r²SCAN single point with band energies (11 atoms, 144 k-points, bands at 36 k-points): 20 s on 4 vCPUs (AMD EPYC).", "r²SCAN single point with band energies, 5 runs (11 atoms, 144 k-points): from 11 s (bands at 168 k-points) to 25 s (bands at 249 k-points) on 16 vCPUs (AMD EPYC), summing to 97 s.", "BoltzTraP2, band interpolation and Boltzmann transport (11 atoms, 7 bands, 628 irreducible k-points): 31 s on 4 vCPUs (AMD EPYC).", "Together these used 29 vCPU-minutes."]}}